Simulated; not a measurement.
{"formula": "IrGe", "space_group": "Pnma", "property": "Bader charges", "method": {"name": "r²SCAN, with Bader's analysis of the density", "program": "our DFT code", "known_error": "In our tests on over 100 crystals, our DFT code's and VASP's mean charges of an element differed by 0.01 e in the median, and by about 0.3 e at most, in perchlorates, where our DFT code's match a calculation with all the electrons."}, "notes": ["A Bader charge is not an oxidation state: in a salt it's usually smaller, and in an alloy it also counts how the atoms share the space.", "Our own script averages the atoms' charges, and gives any maximum of the density on a bond between two like atoms of a non-metal or metalloid to those atoms.", "Electrons between the atoms, as in an electride, count as an atom's unless the density has a maximum there.", "The values leave out spin–orbit coupling."], "caution": "The crystal's structure or ground state is in some doubt; see the notes after the results.", "values": {"mean_charges_e": {"Ir": -0.61, "Ge": 0.61}, "mean_basin_volumes_Å3": {"Ir": 18.5, "Ge": 12.7}}, "structure": {"cell": {"a": 5.573, "b": 3.562, "c": 6.294}, "sites": [["Ir", "4c", 0.0014, 0.25, 0.2093], ["Ge", "4c", 0.193, 0.25, 0.5772]], "relaxed_in": "r²SCAN", "starting_structure": "a measured one from the Crystallography Open Database"}, "ground_state": {"method": "r²SCAN", "program": "our DFT code", "energy_above_hull_meV_per_atom": 0, "magnetic_order": "none"}, "notes_on_the_results": {"notes": ["The remaining notes are on the crystal's structure and ground state.", "Learned potentials relaxed some other structures of this formula and put them higher, and DFT didn't calculate them, so one may still be lower."]}, "run_times": {"this_property": ["Our DFT code, r²SCAN single point with Bader charges (8 atoms, 672 k-points): 43 s on 4 vCPUs (Intel Xeon)."]}}